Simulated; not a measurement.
{"formula": "KYb(BH4)4", "space_group": "C2/c", "property": "band gap", "method": {"name": "HSE06, without phonons or spin–orbit coupling", "program": "dft", "known_error": "We have no test on such magnets, and in our tests on 44 magnetic insulators of 3d metals HSE06 missed the measured gap by 0.7 eV on average."}, "notes": ["Spin–orbit coupling, which is left out, splits a partly filled f shell, and may change this gap markedly.", "Coordinates of k are in the reciprocal axes of the conventional cell.", "The remaining notes are on the crystal's structure and ground state.", "r²SCAN binds trivalent Yb too weakly, by about 0.6 eV for each Yb atom beyond its usual error, and divalent YbCl₂ by 0.4, in our tests against measurement. It also puts Yb's filled 4f levels too high, which narrows the gap of a compound of divalent Yb or closes it.", "r²SCAN can choose the wrong magnetic order, or give one to a crystal that really has none."], "caution": "The crystal's structure or ground state is in some doubt; see the notes after the results.", "structure": {"cell": {"a": 8.298, "b": 12.412, "c": 9.612, "beta": 90.37}, "sites": [["K", "4a", 0, 0, 0], ["Yb", "4e", 0, 0.3659, 0.25], ["B", "8f", 0.0009, 0.2575, 0.0416], ["B", "8f", 0.237, 0.4817, 0.2508], ["H", "8f", 0.0053, 0.2087, 0.9344], ["H", "8f", 0.0201, 0.3545, 0.4807], ["H", "8f", 0.1084, 0.2283, 0.3805], ["H", "8f", 0.1285, 0.2509, 0.1086], ["H", "8f", 0.1407, 0.4905, 0.8403], ["H", "8f", 0.1468, 0.0391, 0.249], ["H", "8f", 0.1662, 0.4844, 0.1378], ["H", "8f", 0.2278, 0.1137, 0.7278]], "relaxed_in": "r²SCAN", "starting_structure": "a measured one from the Crystallography Open Database"}, "values": {"band_gap_eV": 4.36, "gap_type": "direct", "valence_top_at": "zone-boundary point k = (0, 1, 0)", "conduction_bottom_at": "zone-boundary point k = (0, 1, 0)", "least_direct_gap_eV": 4.36, "band_gap_with_spin_orbit_eV": null}, "ground_state": {"method": "r²SCAN", "program": "dft", "energy_above_hull_meV_per_atom": 31, "band_gap_eV": 0.91, "band_gap_with_spin_orbit_eV": 0.72, "magnetic_order": "antiferromagnetic", "kind_of_order_is_decided_in_this_method": false}, "notes_on_the_results": {"notes": ["The conduction bands are as low at the zone-boundary point k = (0.5, 0.5, −0.5), to within 0.01 eV.", "HSE06 with spin–orbit coupling isn't set up here for magnets. The change that the coupling makes in r²SCAN would leave a gap of 4.17 eV, but what it does to this partly filled shell there needn't hold in HSE06.", "The remaining notes are on the crystal's structure and ground state.", "The crystal's relaxation began in space group Cmcm with 44 atoms in the primitive cell, and didn't keep that symmetry.", "The magnetic order is undecided, since the lowest states are too close to rank with confidence.", "The gap depends on the order: in r²SCAN and on the same k-points, another state, with a net moment of 1.0 μB per formula unit, has a gap that is 0.06 eV narrower."]}, "run_times": {"this_property": ["HSE06 single point with band energies (44 atoms, 18 k-points, bands at 9 k-points, spin-polarised): 28 min on 16 vCPUs (AMD EPYC)."]}}